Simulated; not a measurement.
{"formula": "ZrNi5", "space_group": "F-43m", "property": "relaxed structure and ground state", "method": {"name": "revPBE", "program": "dft", "in_general": "The crystal is relaxed with density functional theory in a plane-wave PAW code, using revPBE, a GGA functional, with spin. DFT starts from a learned potential's guess (PET-MAD or PET-OMat) where that lies near the starting structure, and from the starting structure too where the guess goes far. A few collinear magnetic orders are tried wherever a moment survives, and the relaxation keeps the starting symmetry unless such an order lowers it. All this is at 0 K, for perfectly ordered crystals, without zero-point energy, spin–orbit coupling, a Hubbard U or long-range dispersion forces."}, "values": {"volume_Å3_per_atom": 12.79, "density_g_per_cm3": 8.32, "formation_energy_eV_per_atom": -0.324, "band_gap_eV": 0.0, "magnetic_order": "ferromagnetic", "net_spin_moment_μB_per_formula_unit": 0.71, "largest_atomic_spin_moment_μB": 0.33}, "structure": {"cell": {"a": 6.746}, "sites": [["Zr", "4a", 0, 0, 0], ["Ni", "4c", 0.25, 0.25, 0.25], ["Ni", "16e", 0.624, 0.624, 0.624]], "relaxed_in": "revPBE", "starting_structure": "a calculated one from the Materials Project", "before_relaxation": {"space_group": "F-43m", "cell": {"a": 6.648}, "sites": [["Zr", "4a", 0, 0, 0], ["Ni", "4c", 0.25, 0.25, 0.25], ["Ni", "16e", 0.6235, 0.6235, 0.6235]]}}, "notes_on_the_results": {"notes": ["Relaxed ZrNi₅: space group F-43m, 6 atoms in the primitive cell, 12.79 Å³ per atom, 8.32 g/cm³", "Neighbours: Zr has 16 Ni (12 at 2.80 and 4 at 2.92 Å). Ni1 has 12 Ni at 2.79 Å and 4 Zr at 2.92 Å. Ni2 has 9 Ni (3 at 2.37, 3 at 2.40 and 3 at 2.79 Å) and 3 Zr at 2.80 Å [icosahedron].", "Formation energy: −0.324 eV per atom, from hcp Zr (space group P6_3/mmc) and ferromagnetic fcc Ni (space group Fm-3m).", "Magnetism: ferromagnetic, with a net moment of 0.71 μB per formula unit (μ₀M = 0.108 T). The moments within atomic spheres, whose radii are about 0.4 of each atom's shortest bond and so grow with it, are Zr −0.03, Ni1 0.33, Ni2 0.12 μB. DFT often gives a metal weak moments that the real one lacks, so these may not be real.", "This is the lowest state found from four collinear starts. On the structure relaxed from parallel spins, rougher runs with fewer k-points give the states these energies in meV per magnetic atom: parallel, 0; no moments, +5.7. With the full k-points, and relaxed only where that promised a gain, the best other state lies 8.0 meV per magnetic atom higher. The atoms that count as magnetic here are 1/5 of the Ni.", "Band gap (revPBE): none, so it is a metal. The density of states at the Fermi level, averaged over about 0.1 eV, is 1.18 per eV per atom. Its spin polarisation is 31%, in favour of the minority spin."]}, "run_times": {"this_calculation": ["revPBE single point, 7 runs: from 4 s (6 atoms, 5×5×5 k-mesh, spin-polarised) to 46 s (12 atoms, 256 k-points, spin-polarised, light settings) on 4 vCPUs (Intel Xeon), summing to 88 s.", "revPBE relaxation, 2 runs (6 atoms, 8×8×8 k-mesh, spin-polarised, 6 steps): 13 to 14 s each on 4 vCPUs (Intel Xeon).", "revPBE single point (12 atoms, 216 k-points, spin-polarised, light settings): 58 s on 4 vCPUs (Intel Xeon).", "revPBE single point with band energies (6 atoms, 11×11×11 k-mesh, bands at 108 k-points, spin-polarised): 13 s on 4 vCPUs (AMD EPYC).", "Together these used 12 vCPU-minutes."]}}